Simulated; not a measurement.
{"formula": "Y2Ni2Ga", "space_group": "C2/c", "property": "plasma frequency and Fermi velocity", "method": {"name": "r²SCAN", "program": "The DFT code and BoltzTraP2 26.3.1", "known_error": "In our tests on 28 metals, its plasma frequencies missed the measured ones by 13% in the median and were mostly too high, most of all in the magnets Fe and FeSn, at 1.7 and 2.6 times the measured."}, "notes": ["BoltzTraP2 interpolated the bands from 2257 irreducible k-points. The sums over the Fermi surface are at 300 K, without spin–orbit coupling. The plasma frequency is Drude's, unscreened. All electrons are taken to have one mean free path λ, which isn't calculated. Correlations that make electrons heavier are left out."], "structure": {"cell": {"a": 9.239, "b": 5.346, "c": 7.67, "beta": 104.16}, "sites": [["Y", "8f", 0.1487, 0.1493, 0.1485], ["Ni", "8f", 0.1355, 0.3611, 0.5011], ["Ga", "4e", 0, 0.6459, 0.25]], "relaxed_in": "r²SCAN", "starting_structure": "a calculated one from the Alexandria database"}, "values": {"plasma_frequency_eV": 2.87, "rms_fermi_velocity_1e5_m_per_s": 2.79, "resistivity_times_mean_free_path_1e-16_ohm_m2": 18.1, "lowest_plasma_frequency_eV": 2.51, "highest_plasma_frequency_eV": 3.24, "resistivity_times_mean_free_path_along_best_axis_1e-16_ohm_m2": 15.0, "resistivity_times_mean_free_path_along_worst_axis_1e-16_ohm_m2": 21.0}, "ground_state": {"method": "r²SCAN", "program": "dft", "energy_above_hull_meV_per_atom": 0, "magnetic_order": "none"}, "notes_on_the_results": {"notes": ["The plasma frequency is 3.24 eV at 7° from c, 2.82 along b and 2.51 at 7° from the normal to the bc plane, with a root mean square of 2.87. On their own k-mesh, these sums have 0.74 states per eV and atom at the Fermi level.", "The resistivity times λ is 15.0 × 10⁻¹⁶ Ω m² at 5° from c, 19.4 along b and 21.0 at 5° from the normal to the bc plane, with a harmonic mean of 18.1."]}, "run_times": {"this_property": ["r²SCAN single point with band energies, 8 runs (10 atoms, 240 k-points): from 13 s (bands at 115 k-points) to 35 s (bands at 1,129 k-points) on 16 vCPUs (AMD EPYC), summing to 3.0 min.", "BoltzTraP2, band interpolation and Boltzmann transport, 4 runs (10 atoms): from 4 s (6 bands, 115 irreducible k-points) to 22 s (7 bands, 2,257 irreducible k-points) on 4 vCPUs (AMD EPYC), summing to 36 s.", "Together these used 51 vCPU-minutes."]}}